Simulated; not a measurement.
{"formula": "PrLuSe3", "space_group": "Cmcm", "property": "large polarons", "method": {"name": "r²SCAN+rVV10, by Fröhlich's model and Feynman's solution of it, from the band masses, the Born charges and the vibrations at Γ, with the response to a field in r²SCAN", "program": "our DFT code", "known_error": "In our tests on six simple semiconductors and halides, the electrons' coupling lay within 20% of the value that follows from measurements in five (listed by Devreese, arXiv:cond-mat/0004497) and was half of it in CuCl (whose measured phonon we took from memory), and holes, edges of d or f bands and compounds of Pb, Bi or Po weren't tested; none of those tests used our PAW files with 4f in the core."}, "notes": ["Spin–orbit coupling is left out. Where an edge is made of the levels of Se, other than s levels, it can change that carrier's mass severalfold, and the other values change with the mass.", "With 4f held in the core, the band edges are those of the other electrons, and the real crystal may have a 4f level between them.", "Masses are in electron masses, at the polar phonons' energy from each band edge, and α is the Fröhlich coupling. The model leaves out short-range forces, which can trap a carrier whatever its α.", "Here k is in the reciprocal vectors of the cell that is given.", "The remaining notes are on the crystal's structure and ground state.", "Pr is calculated as trivalent, with its 4f electrons held in the core, so their moment and levels are left out. Its PAW file is pslibrary's, regenerated with an added f projector that was set by agreement with VASP."], "caution": "Some of these results are doubtful; see the notes after them.", "values": {"electron_frohlich_coupling": 1.27, "electron_polaron_binding_meV": 32, "electron_polaron_mass_m_e": 0.71, "hole_frohlich_coupling": 1.29, "hole_polaron_binding_meV": 33, "hole_polaron_mass_m_e": 0.69, "mean_longitudinal_polar_phonon_meV": 25}, "structure": {"cell": {"a": 4.02, "b": 13.026, "c": 9.926}, "sites": [["Pr", "4c", 0, 0.2522, 0.25], ["Lu", "4a", 0, 0, 0], ["Se", "4c", 0, 0.9163, 0.25], ["Se", "8f", 0, 0.3573, 0.5613]], "relaxed_in": "r²SCAN+rVV10", "starting_structure": "a measured one from the Crystallography Open Database"}, "ground_state": {"method": "r²SCAN+rVV10", "program": "our DFT code", "energy_above_hull_meV_per_atom": 0, "magnetic_order_without_4f_moments": "none"}, "notes_on_the_results": {"notes": ["ε∞ is 7.79 and ε₀ is 17.4, and 1/ε∞ − 1/ε₀, as a mean over directions, is 0.0706. The longitudinal polar modes that screen most lie between 19 and 29 meV.", "Electrons, at the zone-boundary point k = (0, 1, 0): the conductivity mass is 0.56, and α uses ⟨√m⟩² = 0.58. Summed over the polar modes, α is 1.27, and with a mean phonon of 25 meV the length √(ħ/2mω) is 16.3 Å. The polaron is bound by 31.9 meV, and its mass is 0.71.", "Holes, at Γ: the conductivity mass is 0.52, and α uses ⟨√m⟩² = 0.60. Summed over the polar modes, α is 1.29, and with a mean phonon of 25 meV the length √(ħ/2mω) is 16.0 Å. The polaron is bound by 32.6 meV, and its mass is 0.69. With the band's anisotropy, the coupling is taken to add to the polaron's mass as α = 1.55 would in a round band. By direction and band, the masses run from about 0.26 to 1.1 or more, so one mass stands for them only roughly.", "With so narrow a calculated gap, ε∞ and a light band's mass can be far off, and the polarons' values with them.", "The remaining notes are on the crystal's structure and ground state.", "Learned potentials relaxed some other structures of this formula and put them higher, and DFT didn't calculate them, so one may still be lower.", "At its size, the gap in r²SCAN+rVV10 is typically 20 to 40% too narrow, by our tests, and can be under half the real one."]}, "run_times": {"this_property": ["Our DFT code, r²SCAN+rVV10 finite-difference Γ-point phonons with their ground state (10 atoms, 96 k-points): 5.5 min on 16 vCPUs (Intel Xeon).", "Our DFT code, r²SCAN DFPT permittivity and Born charges with their ground state (10 atoms, 96 k-points, 96-point k-mesh for the field's response in a reduced basis): 6.6 min on 16 vCPUs (Intel Xeon).", "Our DFT code, r²SCAN+rVV10 single point with band energies, 2 runs (10 atoms, 96 k-points, bands at 56 k-points): 13 to 16 s each on 16 vCPUs (Intel Xeon).", "Together these used 3.4 vCPU-hours."]}}